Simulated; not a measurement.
{"formula": "Li2CaZrCl8", "space_group": "P-1", "property": "Bader charges", "method": {"name": "r²SCAN+rVV10, with Bader's analysis of the density", "program": "our DFT code", "known_error": "In our tests on over 100 crystals, our DFT code's and VASP's mean charges of an element differed by 0.01 e in the median, and by about 0.3 e at most, in perchlorates, where our DFT code's match a calculation with all the electrons."}, "notes": ["Sites are numbered by element in the order of the structure's list, and are given only where an element's atoms differ by 0.05 e or more.", "A Bader charge is not an oxidation state: in a salt it's usually smaller, and in an alloy it also counts how the atoms share the space.", "Our own script averages the atoms' charges, and gives any maximum of the density on a bond between two like atoms of a non-metal or metalloid to those atoms.", "The remaining notes are on the crystal's structure and ground state.", "The gap of a halide in r²SCAN+rVV10 is typically 25 to 35% too narrow, by our tests."], "structure": {"cell": {"a": 6.342, "b": 6.386, "c": 7.908, "alpha": 72.54, "beta": 89.09, "gamma": 78.55}, "sites": [["Li", "2i", 0.4583, 0.3523, 0.184], ["Ca", "1a", 0, 0, 0], ["Zr", "1b", 0, 0, 0.5], ["Cl", "2i", 0.1219, 0.2246, 0.6697], ["Cl", "2i", 0.1013, 0.2531, 0.2111], ["Cl", "2i", 0.3588, 0.7615, 0.5361], ["Cl", "2i", 0.3924, 0.7404, 0.0608]], "relaxed_in": "r²SCAN+rVV10", "starting_structure": "a calculated one from the Alexandria database"}, "values": {"mean_charges_e": {"Li": 0.9, "Ca": 1.61, "Zr": 2.46, "Cl": -0.73}, "charges_of_unlike_sites_e": {"Cl1": -0.67, "Cl2": -0.74, "Cl3": -0.68, "Cl4": -0.85}, "mean_basin_volumes_Å3": {"Li": 3.7, "Ca": 13.4, "Zr": 11.6, "Cl": 33.3}}, "ground_state": {"method": "r²SCAN+rVV10", "program": "our DFT code", "energy_above_hull_meV_per_atom": 48, "magnetic_order": "none"}, "run_times": {"this_property": ["Our DFT code, r²SCAN+rVV10 single point with Bader charges (12 atoms, 144 k-points): 15 s on 16 vCPUs (Intel Xeon)."]}}